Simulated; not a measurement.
{"material": "amorphous Ta₅₆Nb₄₄ oxide", "nominal_atomic_percent": {"Nb": 12.57, "O": 71.43, "Ta": 16.0}, "how_its_cells_were_made": "The learned potential PET-MAD-S 1.6 cooled 6 melts of about 98 atoms (starting temperature 3900 to 4200 K) at 86 to 93 K/ps, with its pressure corrected to DFT's, to 45% of their starting temperature, and then to 300 K in a few ps. VASP, in r²SCAN+rVV10 without spin, then relaxed each glass's atoms and volume at 0 K. Springs kept the hot anions from pairing. So fast a quench leaves more disorder than a real glass has, and the composition may really crystallise or unmix.", "cell": "Number 5 of 6. One cell's values scatter about the glass's.", "atoms_in_the_cell": {"Nb": 13, "O": 70, "Ta": 15}, "structure": {"method": "A learned potential's quench, last relaxed in r²SCAN+rVV10 by our DFT code.", "cubic_cell_side_angstrom": 11.269, "positions_angstrom": {"Nb": [[11.01, 4.66, 9.93], [6.73, 6.17, 0.36], [9.52, 1.61, 8.88], [0.48, 0.15, 2.79], [1.31, 3.27, 6.86], [6.51, 9.45, 2.21], [6.11, 2.55, 10.78], [1.7, 7.83, 9.4], [10.3, 3.18, 3.9], [3.89, 0.56, 1.74], [6.14, 1.25, 7.73], [8.95, 0.7, 0.72], [9.18, 8.2, 4.49]], "O": [[11.25, 3.85, 5.26], [4.11, 10.63, 0.23], [3.44, 7.05, 8.57], [7.8, 7.12, 10.49], [5.82, 5.27, 4.08], [6.19, 3.02, 8.74], [2.71, 0.79, 9.79], [1.07, 1.5, 5.92], [9.79, 6.18, 9.14], [10.6, 4.76, 2.79], [10.9, 2.05, 7.69], [0.35, 1.98, 3.02], [2.67, 7.72, 11.01], [10.21, 7.61, 3.02], [2.25, 5.01, 6.72], [9.56, 11.24, 7.7], [4.99, 6.56, 6.85], [5.14, 5.72, 1.57], [4.11, 1.87, 3.25], [0.61, 3.08, 10.41], [5.49, 1.64, 0.96], [2.98, 6.66, 2.18], [11.15, 10.72, 4.39], [0.11, 8.69, 9.78], [5.09, 6.42, 10.44], [3.32, 6.42, 4.76], [4.1, 0.03, 7.63], [5.37, 8.14, 3.47], [2.27, 10.96, 2.44], [7.89, 6.94, 4.88], [7.95, 9.18, 3.38], [6.77, 5.66, 8.67], [5.55, 0.71, 9.55], [4.33, 3.06, 10.32], [2.67, 4.58, 0.09], [2.98, 8.6, 6.21], [10.46, 7.06, 5.52], [7.61, 10.7, 1.18], [0.03, 4.65, 7.82], [9.74, 1.61, 5.02], [1.08, 7.19, 7.54], [10.2, 0.8, 10.39], [9.06, 1.99, 1.9], [1.0, 6.02, 9.95], [8.6, 9.57, 9.56], [10.11, 4.98, 0.25], [9.08, 9.59, 5.81], [9.7, 8.09, 7.84], [3.08, 11.2, 5.2], [5.55, 1.62, 5.97], [9.23, 3.61, 9.17], [8.01, 6.05, 1.88], [8.81, 5.24, 6.74], [8.46, 3.91, 4.12], [2.96, 2.98, 5.67], [2.55, 9.59, 8.78], [6.83, 4.27, 11.24], [5.2, 10.7, 2.7], [2.7, 1.8, 0.89], [7.88, 1.61, 10.49], [5.09, 9.01, 9.28], [0.75, 10.37, 6.87], [10.12, 7.58, 0.45], [6.96, 8.21, 7.68], [7.98, 2.01, 7.61], [6.64, 4.05, 6.41], [6.26, 8.1, 1.01], [10.52, 10.95, 1.5], [2.21, 2.92, 8.39], [6.94, 10.88, 7.45]], "Ta": [[2.6, 10.26, 6.83], [9.85, 6.17, 1.77], [8.32, 9.54, 7.63], [7.41, 5.07, 5.06], [3.03, 6.65, 6.63], [3.5, 6.13, 0.45], [9.56, 7.96, 9.96], [2.52, 2.55, 10.41], [7.67, 4.19, 8.04], [4.1, 10.63, 9.6], [10.52, 6.38, 7.23], [3.91, 1.59, 5.04], [10.77, 0.48, 6.14], [5.51, 7.22, 8.56], [4.54, 6.54, 3.36]]}}, "density": {"method": "The volume that VASP's r²SCAN+rVV10 gave after the learned potential's quench.", "known_error": "It was 4% from the measured density (root mean square) in 45 oxide glasses and dense films.", "g_per_cm3": 5.85}, "thermal_conductivity": {"method": "Calculated by the harmonic theory of Allen and Feldman, in r²SCAN+rVV10 without spin, by our plane-wave PAW DFT code. That relaxed the cell's atoms again at its volume, to 0.003 eV/Å, and found its force constants by perturbation theory, at 500 eV and Γ. They were interpolated to 4×4×4 wavevectors, with the long-ranged forces of the Born charges. A mode's diffusivity sums its couplings to the others by the heat flux, and we gave that sum's delta function a Gaussian's standard deviation of 1.1 meV, which is four spacings of the lower half of the modes. The modes have Bose–Einstein statistics, and the structure is frozen at every temperature. Anharmonicity, the long free paths of sound waves, any electrons' heat and a film's interfaces are left out.", "known_error": "It usually reads low, and it failed its check on films. For about 55 bulk oxide glasses at room temperature, it gave a median 0.8 of the measured value, and 0.65 to 1.1 for eight in ten. About a quarter of those were measured as diffusivities, which we multiplied by our own heat capacities. For 19 oxide and nitride films the median was 0.8 too, but that range was 0.5 to 1.6, and it predicted the changes between one laboratory's films no better than assuming none. In–Zn and In–Ga–Zn oxides read 0.45 to 0.75, and no oxide of Hf or Zr could be checked. Other temperatures are nearly unchecked, and the cold values can be much lower still, as Si₃N₄'s was at 100 K.", "cautions": ["Some of these results are doubtful; see the notes after them."], "at_300_k_w_per_m_k": 0.67, "along_x_y_and_z_at_300_k_w_per_m_k": [0.641, 0.714, 0.655], "by_temperature_w_per_m_k": {"100 K": 0.349, "150 K": 0.47, "200 K": 0.558, "250 K": 0.622, "300 K": 0.67, "400 K": 0.733, "500 K": 0.771, "600 K": 0.794}, "notes_on_the_results": {"cautions": ["In this cell, some interpolated modes away from Γ are imaginary, and are left out."]}}, "dielectric_response": {"method": "Perturbation theory in r²SCAN+rVV10 by our DFT code, on a shifted 2×2×2 mesh, with the ions' part from the harmonic modes at Γ. One soft mode can dominate that part in a cell.", "known_error": "These weren't themselves checked against measurements. In 356 oxide cells both constants were a median 2% above those of a method in VASP, whose static constant erred by about 25% against measured oxides. That one was 1.6 to 1.8 times too high for five of nine films with much La or Zr, and only 0.4 to 0.6 of the four highest measured constants, those of Nb₂O₅, SrTa₂O₆, LaLuO₃ and a bismuth borate.", "electronic_dielectric_constant": 4.38, "static_dielectric_constant": 25.0, "mean_born_charges_e": {"Nb": 6.54, "O": -2.55, "Ta": 6.22}}, "run_times": ["r²SCAN+rVV10 relaxation, perturbation theory with a field and Allen–Feldman sums in our DFT code (98 atoms): 620 s on 16 vCPUs (AMD EPYC)."]}